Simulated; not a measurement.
{"formula": "Cr2F5", "space_group": "C2/c", "property": "refractive index and optical absorption", "method": {"name": "r²SCAN+U by independent particles, moved to HSE06's gap, without excitons, local fields, phonons or spin–orbit coupling", "program": "dft", "known_error": "We have no test on magnets, and in our tests on 54 other crystals with direct gaps over 1.2 eV, it missed the refractive index measured below the gap by 3% on average."}, "notes": ["The onsets share the error of HSE06's gap. In our tests on 44 magnetic insulators of 3d metals, HSE06 missed the measured gap, mostly an edge of absorption, by 0.7 eV on average, and was usually too wide.", "The remaining notes are on the crystal's structure and ground state.", "In our tests on five chlorides and bromides, the gap in r²SCAN with a U was up to 1.5 eV too narrow. We have tested no fluoride, whose gap may be several eV too narrow.", "r²SCAN+U can choose the wrong magnetic order, or give one to a crystal that really has none."], "caution": "Some of these results are doubtful; see the notes after them.", "structure": {"cell": {"a": 7.81, "b": 7.453, "c": 7.131, "beta": 120.56}, "sites": [["Cr", "4c", 0.25, 0.25, 0], ["Cr", "4d", 0.25, 0.25, 0.5], ["F", "4e", 0, 0.1838, 0.25], ["F", "8f", 0.1327, 0.223, 0.6787], ["F", "8f", 0.1808, 0.4957, 0.4602]], "relaxed_in": "r²SCAN+U (U = 1 eV on Cr)", "starting_structure": "a measured one from the Crystallography Open Database"}, "values": {"refractive_index_at_long_wavelengths": 1.59, "electronic_permittivity": 2.53, "refractive_index_at_589_nm": 1.63, "refractive_index_at_589_nm_by_polarisation": {"at 46° from a": 1.6, "along b": 1.61, "at 15° from c": 1.66}, "birefringence_at_long_wavelengths": 0.039, "birefringence_at_589_nm": 0.055, "abbe_number": null, "onset_of_direct_absorption_at_1_per_μm_eV": 2.64, "onset_above_band_gap_eV": 0.01, "onset_of_direct_absorption_at_10_per_μm_eV": 4.29, "direct_absorption_at_589_nm_per_μm": 0, "efficiency_of_an_ideal_solar_cell_0.5_μm_thick_by_direct_absorption_percent": 5.8}, "ground_state": {"method": "r²SCAN+U", "program": "dft", "energy_above_hull_meV_per_atom": 10, "magnetic_order": "antiferromagnetic"}, "notes_on_the_results": {"notes": ["Every transition is moved up by 1.42 eV, which makes the least direct gap 2.63 eV, as in HSE06. That is also its band gap, to within 0.02 eV.", "The transition across r²SCAN+U's least direct gap is forbidden or nearly so: its Kane energy 2|p|²/m is under 0.01 eV. No transition at that point up to 3.0 eV higher has a mean Kane energy of 1 eV.", "Some polarisation reaches 1 per μm at 2.63 eV, and each has done so by 3.96 eV. But they don't all reach it at once until 4.12 eV.", "Up to 10 eV, the mean ε₂, smoothed, has peaks of 0.71 at 3.6 eV, 0.84 at 4.4 eV and 0.73 at 5.2 eV.", "The mean index rises by 0.0448 from 656 to 486 nm, for an Abbe number of 13.9, which doesn't count, since the crystal absorbs at or near those wavelengths.", "Sunlight (AM1.5G) offers 4.8 mA/cm² above the band gap of 2.62 eV, of which a film 500 nm thick on a mirror, with no reflection at its front, absorbs 2.7. With only the radiative loss of a perfect absorber with that gap, a film's efficiency would be 5.8%. That is as uncertain as the absorption near the edge.", "The shift exceeds the gap that it corrects, so the strength of the absorption near the edge is uncertain. Where that absorption is strong, the index is uncertain too, even at long wavelengths. In a magnet one shift for all transitions is crude, and those within an ion's own shell, which colour many such crystals, are missing.", "The remaining notes are on the crystal's structure and ground state.", "The lowest calculated mixture of competing phases rests on the fitted energy of Cr, with which that metal's compounds are usually off by 0.1 eV for each of its atoms, and seldom by over 0.3. Alloys and other metal-rich compounds of Cr are left out in r²SCAN+U, and one of them might lower the mixture.", "In rougher runs, whose k-points may differ, another magnetic order has nearly the lowest one's energy, and a gap in r²SCAN+U that is about 0.4 eV wider."]}, "run_times": {"this_property": ["HSE06 single point with band energies (28 atoms, 3×3×3 k-mesh, bands at 4 k-points, spin-polarised): 4.8 min on 16 vCPUs (AMD EPYC).", "r²SCAN+U single point with independent-particle optics, 2 runs (28 atoms, 120 k-points, spin-polarised): 34 s (1 k-point for the optics, 76 empty bands) and 21 min (119 empty bands) on 16 vCPUs (AMD EPYC).", "Together these used 7.0 vCPU-hours."]}}